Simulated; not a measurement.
{"formula": "Ti3GeO8", "space_group": "C222", "property": "point defect", "of": {"defect": "O vacancy", "site": ["O", "4h", 0, 0.301, 0.5]}, "method": {"name": "HSE06 supercell at one k-point, with the atoms held where r²SCAN left them after a search in PBEsol, and corrected for its size", "program": "VASP 6.6.1, with our DFT code for the band gap and the permittivities, and pydefect 0.10.1 for the correction", "known_error": "Seven anion vacancies' levels were 0.5 eV from measured ones on average."}, "notes": ["The remaining notes are on the crystal's structure and ground state.", "The gap in r²SCAN is typically 20 to 30% too narrow, by our tests."], "caution": "Some of these results are doubtful; see the notes after them.", "structure": {"cell": {"a": 5.296, "b": 9.565, "c": 5.297}, "sites": [["Ti", "2a", 0, 0, 0], ["Ti", "4k", 0.25, 0.25, 0.7498], ["Ge", "2c", 0.5, 0, 0.5], ["O", "4g", 0, 0.2047, 0], ["O", "4h", 0, 0.301, 0.5], ["O", "8l", 0.2472, 0.4593, 0.7456]], "relaxed_in": "r²SCAN", "starting_structure": "a calculated one from the Alexandria database"}, "values": {"host_band_gap_eV": 3.96, "stable_charges": [2, 1, 0], "further_charges_may_be_stable": true, "transition_levels": [{"charges": "+2/+1", "above_valence_band_eV": 3.89, "below_conduction_band_eV": 0.07}, {"charges": "+1/0", "above_valence_band_eV": 3.95, "below_conduction_band_eV": 0.02}]}, "ground_state": {"method": "r²SCAN", "program": "our DFT code", "energy_above_hull_meV_per_atom": 30, "magnetic_order": "none"}, "notes_on_the_results": {"notes": ["Charges from +2 to 0 were calculated, in a supercell of 72 atoms whose images lie 9.6 Å apart. There, at one mean-value k-point, away from Γ, VASP relaxed eight defect structures with PBEsol, and then, with r²SCAN, the best at each charge that the defect held. A relaxation stops, often at its first step in the second functional, once it is predicted to gain under 4 meV more in the first or 8 meV in the second, and that gain is counted. One that runs out of steps may have up to 50 meV left. The size correction (after Kumagai and Oba) uses a static permittivity of 21 to 34 by axis. Of three sites it is on the one that is lowest at a charge of +2, by 0.15 and 0.79 eV in PBEsol. Its other charges were started only there, and on another site its levels may differ.", "VASP then ran HSE06 on three of the defect's structures and on the perfect cell, with the atoms held. Those are the states that were stable in r²SCAN or might become so, and the hybrid hasn't tested any other charge. The valence-band top is the perfect cell's highest level, moved by r²SCAN's step from its k-point to the true top, and the gap of 4.0 eV is HSE06's by our DFT code.", "As the Fermi level rises through the gap, the defect's charge goes from +2 to +1, then 0. (+2/+1) lies 3.89 eV above the valence-band top and 0.07 eV below the conduction-band bottom. (+1/0) lies 3.95 eV above the valence-band top and 0.02 eV below the conduction-band bottom. No negative state was found to be stable in the gap.", "Counting from the valence-band top, the study from r²SCAN's energies, in the same gap, has (+2/0) at 3.72 eV.", "At a charge of +2, its nearest Ge (at first 1.90 Å away) moves about 0.2 Å outwards, and its 2 nearest Ti (at first 1.93 Å away) move about 0.25 Å outwards. At a charge of +1, with one unpaired electron and 54% of the atoms' spin on one Ti, its nearest Ge (at first 1.90 Å away) moves about 0.2 Å outwards, and its 2 nearest Ti (at first 1.93 Å away) move about 0.25 Å outwards. At a charge of 0, its nearest Ge (at first 1.90 Å away) moves about 0.25 Å inwards, and its 2 nearest Ti (at first 1.93 Å away) move about 0.1 Å outwards.", "No run was made at a negative charge, since the search stops where PBEsol shows no level of the defect's own for more electrons, so such a state isn't ruled out.", "The charge +1 is stable by only 0.03 eV, which is within this method's error, so it may not be stable at all. In such a compound of Ti, HSE06's gap may be too wide as well as too narrow, and the levels' depths err with it."]}, "run_times": {"this_property": ["Our DFT code, r²SCAN single point (12 atoms, 72 k-points): 13 s on 4 vCPUs (Intel Xeon Platinum 8259CL).", "Our DFT code, HSE06 single point with band energies (12 atoms, 90 k-points, bands at 4 k-points): 68 s on 16 vCPUs (AMD EPYC).", "Our DFT code, r²SCAN single point with band energies (12 atoms, 162 k-points, bands at 4 k-points): 10 s on 4 vCPUs (AMD EPYC 9R45).", "Our DFT code, r²SCAN DFPT Γ-point phonons, permittivity and Born charges with their ground state (12 atoms, 5×5×5 k-mesh, further k-points of its own for the field's response): 3.0 min on 4 vCPUs (Intel Xeon Platinum 8488C).", "pydefect, finite-size charge corrections, 12 runs: 2 to 5 s each on 4 vCPUs, summing to 32 s.", "Its runs, timed or not, include those on the perfect crystal, and the semilocal search for the defect's structures."]}}